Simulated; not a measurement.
{"formula": "Li2HgSI2", "space_group": "Cmc2_1", "property": "orbital make-up of the electronic states", "method": {"name": "r²SCAN+rVV10, with Löwdin's projections of the states", "program": "our DFT code", "known_error": "In our tests on 61 crystals, our DFT code and VASP agreed within 0.05 eV on a centre and 1 point on a share nine times in ten, but another choice of orbitals often changes a share by 10 to 60% of itself, and typically moves a centre by 0.1 eV, or by 0.3 for an early metal's d and 0.7 for a metal's p."}, "notes": ["Our DFT code projects the states on free atoms' orbitals, made orthogonal by Löwdin's method, and our own script averages over energy, so counts and shares are approximate.", "A shell's centre is the mean energy of the middle 80% of its filled states, over all its element's atoms, and its marks are the means around their 10% and 90% points. Its count includes its share of the bonds, so a formally empty shell has one too.", "Energies are from the valence-band top, and states are counted down to −17 eV. A shell may have gaps between its marks, so its centre is a mean and needn't be a level. Weight in a distant band can pull a mark far out, and the centre too.", "The shares of the highest filled and the lowest empty state are means over any states that are degenerate with them. Those within 0.3 eV can differ, since a flatter band nearby can outweigh that state.", "These states are calculated without spin–orbit coupling, which would split Hg 5d and I 5p.", "The remaining notes are on the crystal's structure and ground state.", "The gap in r²SCAN+rVV10 is typically 20 to 30% too narrow, by our tests.", "With spin–orbit coupling a gap in r²SCAN+rVV10 is usually too narrow, so it needn't be nearer the real one than the gap without."], "caution": "Some of these results are doubtful; see the notes after them.", "structure": {"cell": {"a": 13.438, "b": 7.392, "c": 7.085}, "sites": [["Li", "8b", 0.1616, 0.1564, 0], ["Hg", "4a", 0, 0.4759, 0.3608], ["S", "4a", 0, 0.2898, 0.0895], ["I", "8b", 0.1599, 0.1993, 0.6078]], "relaxed_in": "r²SCAN+rVV10", "starting_structure": "a calculated one, made by putting other elements into a structure from the Materials Project or the Crystallography Open Database and relaxing it with the learned potential PET-OMat"}, "values": {"filled_shells": {"Hg 5d": {"electrons_per_atom": 9.9, "centre_eV": -5.93, "lower_mark_eV": -6.7, "upper_mark_eV": -5.1}, "S 3p": {"electrons_per_atom": 5.0, "centre_eV": null, "lower_mark_eV": null, "upper_mark_eV": -0.5}, "I 5p": {"electrons_per_atom": 5.7, "centre_eV": -0.9, "lower_mark_eV": -2.1, "upper_mark_eV": -0.2}}, "shares_within_0.3_eV_of_the_valence_band_top_percent": {"I 5p": 87, "S 3p": 9, "Hg 5d": 2, "the rest": 2}, "shares_within_0.3_eV_of_the_conduction_band_bottom_percent": {"S 3p": 34, "I 5p": 4, "Hg 5d": 4, "the rest": 58}, "shares_of_the_highest_filled_state_percent": {"I 5p": 82, "S 3p": 16, "the rest": 1}, "shares_of_the_lowest_empty_state_percent": {"S 3p": 27, "Hg 5d": 5, "I 5p": 1, "the rest": 66}}, "ground_state": {"method": "r²SCAN+rVV10", "program": "our DFT code", "energy_above_hull_meV_per_atom": 0, "magnetic_order": "none"}, "notes_on_the_results": {"notes": ["Part of S 3p lies far down, among the s bands, which pull its lower mark down to −5.2 eV, and can pull its centre too, which comes out at −1.94 eV, so neither is given as a value.", "The rest of the states lies in shells that aren't named, such as most elements' outer s, or in no orbital, as between the atoms. At the conduction-band bottom it is so large that the named shells are a poor description. Most metals' empty p shells aren't projected on, so their neighbours' counts and shares take in part of that weight."]}, "run_times": {"this_property": ["Our DFT code, r²SCAN+rVV10 single point with density of states (12 atoms, 4×4×4 k-mesh, 648-point k-mesh for the density of states): 50 s on 16 vCPUs (Intel Xeon)."]}}